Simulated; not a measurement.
{"formula": "CsKHfO3", "space_group": "Cmcm", "property": "Bader charges", "method": {"name": "r²SCAN, with Bader's analysis of the density", "program": "our DFT code", "known_error": "In our tests on over 100 crystals, our DFT code's and VASP's mean charges of an element differed by 0.01 e in the median, and by about 0.3 e at most, in perchlorates, where our DFT code's match a calculation with all the electrons."}, "notes": ["A Bader charge is not an oxidation state: in a salt it's usually smaller, and in an alloy it also counts how the atoms share the space.", "Our own script averages the atoms' charges, and gives any maximum of the density on a bond between two like atoms of a non-metal or metalloid to those atoms.", "The values leave out spin–orbit coupling.", "The remaining notes are on the crystal's structure and ground state.", "The gap in r²SCAN is typically 20 to 30% too narrow, by our tests."], "structure": {"cell": {"a": 6.488, "b": 12.452, "c": 5.928}, "sites": [["Cs", "4c", 0, 0.2387, 0.25], ["K", "4c", 0, 0.9172, 0.25], ["Hf", "4c", 0, 0.5498, 0.25], ["O", "4c", 0, 0.7033, 0.25], ["O", "8e", 0.2971, 0, 0]], "relaxed_in": "r²SCAN", "starting_structure": "a calculated one, made by putting other elements into a structure from the Materials Project or the Crystallography Open Database and relaxing it with the learned potential PET-OMat"}, "values": {"mean_charges_e": {"Cs": 0.83, "K": 0.83, "Hf": 2.54, "O": -1.4}, "mean_basin_volumes_Å3": {"Cs": 35.8, "K": 18.6, "Hf": 11.5, "O": 17.9}}, "ground_state": {"method": "r²SCAN", "program": "our DFT code", "energy_above_hull_meV_per_atom": 0, "magnetic_order": "none"}, "run_times": {"this_property": ["Our DFT code, r²SCAN single point with Bader charges (12 atoms, 200 k-points): 20 s on 4 vCPUs (Intel Xeon)."]}}